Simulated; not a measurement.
{"formula": "Ni2HfAl", "space_group": "Fm-3m", "property": "optical response and colour of a metal", "method": {"name": "r²SCAN", "program": "dft", "known_error": "In our tests on 21 metals, its reflectance near 633 nm missed the measured one by 4 percentage points in the median, but by 19 to 28 in copper, TiN and AuAl₂, and in an earlier test by 38 in VN."}, "notes": ["The spectrum is that of independent particles, without local fields or spin–orbit coupling. The free electrons' damping isn't calculated, but taken as 0.1 eV. The transitions between bands are smeared by 0.1 eV, and their lifetimes, which would smooth peaks and dips, are left out.", "A reflectance is a flat surface's at normal incidence, and the colour is that of its mirror reflection in daylight. They and ε are means over polarisations. The film is free-standing and has that mean ε, and the sunlight is AM1.5G. The sphere is far smaller than the wavelength, and a value for a range is a mean over photon energy. The dip is the lowest clear local minimum from 390 to 750 nm, and its place is only rough.", "The lowest plasmon is taken as the first energy at which ε₁ rises through zero with an ε₂ under 2, or under 5 if that zero is sharp. The strongest peak of energy loss can lie far higher. Over 8 eV ε₁ often grazes zero, so the plasmon can be many eV wide, and another zero could have counted. Its energy hasn't been tested against measurement.", "The remaining notes are on the crystal's structure and ground state.", "A real form can lie above another if it is made at high pressure or temperature. DFT can also misrank two forms, as r²SCAN puts rutile above anatase, and hcp Co above bcc."], "values": {"unscreened_plasma_energy_of_free_electrons_eV": 4.76, "lowest_plasmon_eV": 16.41, "interband_onset_eV": null, "reflectance_percent": {"450 nm": 37, "550 nm": 47, "633 nm": 34, "650 nm": 33}, "permittivity_at_633_nm": {"ε1": 6.1, "ε2": 8.8}, "dip_in_reflectance": {"wavelength_nm": 650, "reflectance_percent": 33}, "interband_ε2": {"0.5 eV": 39, "0.75 eV": 52, "1 eV": 27, "1.25 eV": 13, "1.5 eV": 9.7, "2 eV": 9.4, "3 eV": 14, "5 eV": 15}, "colour_CIELAB": {"L*": 71, "a*": -9, "b*": 6, "C*": 11}, "sunlight_absorbed_by_an_opaque_piece_percent": 46, "daylight_through_a_10_nm_film_percent": 32, "absorption_of_a_small_sphere_in_water_um2_per_um3": {"400 to 700 nm": 14, "700 to 1350 nm": 9.6}, "mean_interband_ε2_from_800_to_2500_nm": 28}, "structure": {"cell": {"a": 6.042}, "sites": [["Ni", "8c", 0.25, 0.25, 0.25], ["Hf", "4a", 0, 0, 0], ["Al", "4b", 0.5, 0.5, 0.5]], "relaxed_in": "r²SCAN", "starting_structure": "a calculated one from the Materials Project"}, "ground_state": {"method": "r²SCAN", "program": "dft", "energy_above_hull_meV_per_atom": 17, "magnetic_order": "none"}, "notes_on_the_results": {"notes": ["The mean ε₁ first rises through zero at 1.75 eV, but with an ε₂ of 9.0 that is too damped to count as a plasmon. The lowest zero that is sharp, or has little loss, is the plasmon at 16.41 eV.", "Up to 8 eV, the mean ε₂ of the transitions between bands has local peaks of 16 at 2.2 eV, 15 at 3.1 eV, 16 at 4.6 eV and 6.6 at 7.5 eV. It is already over 1 at 0.3 eV, the lowest energy that is looked at, so no onset is given. A clear window, in which it stays under 1 just above the plasmon, is looked for only where the plasmon lies under 5 eV.", "Between 0.5 and 5 eV, a small sphere of it in water absorbs with its most prominent peak at 1.76 eV, where its cross-section for each volume is 18 μm² per μm³ and ε is 0.19 + 8.9i. By 5 eV that cross-section has risen further, to 35. The sphere's plasmon needs ε₁ near −3.5 and a small ε₂.", "The remaining notes are on the crystal's structure and ground state.", "The crystal lies 17 meV per atom above another structure of this formula, one from Alexandria in space group P6_3/mmc."]}, "run_times": {"this_property": ["r²SCAN single point with independent-particle optics (4 atoms, 10×10×10 k-mesh, 33 empty bands): 34 s on 4 vCPUs (AMD EPYC)."]}}